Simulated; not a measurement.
{"material": "amorphous Hf₀.₆Ta₀.₄O₂.₂ on Ga₂AsP", "family": "amorphous insulators on silicon, germanium and other cubic channels", "design": {"channel": "Ga2AsP", "host": "Hf", "guest": "Ta", "share": 0.4, "nitrogen": 0}, "what": "band alignment of amorphous Hf₀.₆Ta₀.₄O₂.₂ and Ga₂AsP(001), as the mean of 10 stacks", "method": "A stack is periodic, with two abrupt interfaces on Ga₂AsP(001), and has no native oxide, interlayer, hydrogen or fixed charge. Both of the channel's faces end in Ga. The insulator has just enough extra anions to take the electrons of the faces' cut bonds. The channel is an unstrained, ordered cell of eight atoms, and not a random alloy. The insulator was melted and quenched between the faces by the learned potential PET-MAD, with every mass set to 25 u, under restraints that keep the channel whole, its back bonds free of anions, the anions apart and the film unpolarised. Then r²SCAN relaxed it for up to about eight steps at one k-point, with the channel's inner planes held, and lined up the two sides by the potentials at their atoms. The insulator's edges are medians over 6 cells of the glass alone, which PET-MAD quenched and r²SCAN relaxed. They are from PBE0 with 1/ε∞ of exact exchange, in one snapshot of PET-MAD's zero-point and 300 K vibrations. The channel's edges are HSE06's at r²SCAN's lattice, with the valence edge raised as spin–orbit coupling raises r²SCAN's. The code is our DFT code, but for the channel's lattice and spin–orbit shift and the glass's ε∞, which are VASP's. The optical permittivity is from r²SCAN in VASP.", "check_against_measurements": {"summary": "This method failed its check, against internal photoemission from one group on 12 channels and photoemission from seven groups on silicon. Between channels, a change in the insulator's conduction edge over the channel's valence edge was 0.68 eV off (root mean square), where 0.5 was allowed and predicting no change gives 0.70. A change of insulator was 0.69 eV off for electrons, against 0.64, and 0.87 for holes, against 0.92. Without silica, both were about twice as far off as predicting no change. Against internal photoemission, the conduction edges of insulators other than silica lay 0.5 eV too low on silicon, on average, and 0.5 eV too high on germanium. Barriers for holes were 0.7 eV too high on average, and Al₂O₃'s and HfO₂'s on silicon 0.9 to 2.3 eV too high. Nine of the alloy channels weren't compared, SiGe among them. The channel's gap, which the barrier for electrons subtracts, is unchecked, as are the density, the permittivity and the bonds.", "properties": {}}, "caveats": ["The potential feels no long-range field, and it sets where the ions near the interface end up, and so the interface's dipole. Melting eight pairs again in r²SCAN moved their mean barriers by up to 0.7 eV, and the standard errors leave that out.", "A stack has a gap if r²SCAN gives it over 0.3 eV at its one k-point. The others are averaged in, and the mean is unsound if they are the majority.", "By our own rule, a cell is partly crystallised if its cations' strongest Bragg peak is over half a perfect crystal's. Glassy ones have 0.15 to 0.4 of it, and some lie between.", "The hybrid's gaps of these glasses can miss those of real films by about 2 eV either way. Silica's is 9.9 eV against a measured 8.9 (Afanas'ev and Stesmans, 2000)."], "percent_of_stacks_with_a_gap": 90.0, "channel_gap_ev": 1.815, "values": {"electron_barrier_ev": 1.275, "hole_barrier_ev": 2.821, "insulator_gap_ev": 5.91, "density_g_cm3": 7.97, "optical_permittivity": 3.97}, "standard_errors_of_sampling": {"electron_barrier_ev": 0.106, "hole_barrier_ev": 0.111, "insulator_gap_ev": 0.08, "density_g_cm3": 0.115, "optical_permittivity": 0.046}, "standard_deviation_between_stacks_ev": 0.289, "with_the_glass_edges_from": {"r2scan": {"electron_barrier_ev": 0.544, "hole_barrier_ev": 1.822}, "hse06": {"electron_barrier_ev": 0.913, "hole_barrier_ev": 2.497}, "dielectric_dependent_pbe0_at_rest": {"electron_barrier_ev": 1.283, "hole_barrier_ev": 2.931}}, "partly_crystallised_but_counted_with_the_rest": {"stacks": "0 of 10", "cells_of_the_glass": "0 of 6"}, "definitions": "The barrier for holes is the channel's valence edge less the insulator's, and that for electrons is the insulator's conduction edge less the channel's. By our own rule, the glass's valence edge passes over one filled level for every 20 anions, which in oxides usually puts it 0.2 to 0.7 eV under the highest, and with nitrogen can put it further. Its conduction edge passes over up to as many empty levels that are spread over fewer than ten atoms.", "run_times": ["r²SCAN and HSE06 on the channel's crystal in our DFT code (8 atoms): 49 s on 16 vCPUs (AMD EPYC).", "melt, quench and vibrations of the glass with PET-MAD, 6 runs (96 atoms): 2,324 to 2,488 s each on 4 vCPUs (AMD EPYC).", "r²SCAN relaxation of the glass in our DFT code, 6 runs (96 atoms): 133 to 468 s each on 16 vCPUs (AMD EPYC, Intel Xeon).", "levels of the glass in our DFT code, once with HSE06 and twice with dielectric-dependent PBE0, 6 runs (96 atoms): 323 to 641 s each on 16 vCPUs (AMD EPYC, Intel Xeon).", "melt and quench of the insulator on the channel with PET-MAD, 10 runs (212 atoms): 892 to 2,143 s each on 16 vCPUs (AMD EPYC).", "r²SCAN relaxation of the stack in our DFT code, 10 runs (212 atoms): 195 to 753 s each on 16 vCPUs (AMD EPYC, Intel Xeon)."]}